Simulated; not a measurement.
{"formula": "Ni4AuIn", "space_group": "F-43m", "property": "Mössbauer parameters", "of": {"nucleus": "197Au"}, "method": {"name": "r²SCAN", "program": "dft", "known_error": "In our tests on ten salts, and no alloy, its splittings missed the measured ones by 0.4 mm/s on average, and by as much where they were small."}, "notes": ["The parameters are for atoms at rest. They are calculated with harder PAW data than usual. Velocities are for the γ ray of 77.3 keV.", "The hyperfine field rests on the calculated magnetic order, leaves out its orbital and dipolar parts, which can be as large, and isn't given as a value. It has hardly been tested at this nucleus, and may be several times off.", "The values leave out spin–orbit coupling."], "caution": "The crystal's structure or ground state is in some doubt; see the notes after the results.", "structure": {"cell": {"a": 6.797}, "sites": [["Ni", "16e", 0.6252, 0.6252, 0.6252], ["Au", "4a", 0, 0, 0], ["In", "4c", 0.25, 0.25, 0.25]], "relaxed_in": "r²SCAN", "starting_structure": "a calculated one from the Alexandria database"}, "values": {"sites": {"Au": {"isomer_shift_mm_per_s": null, "quadrupole_splitting_mm_per_s": 0, "contact_hyperfine_field_T": null}}}, "ground_state": {"method": "r²SCAN", "program": "dft", "energy_above_hull_meV_per_atom": 112, "magnetic_order": "ferromagnetic"}, "notes_on_the_results": {"notes": ["At Au the isomer shift comes out as +0.77 mm/s.", "At Au the calculation gives a contact hyperfine field of +30.1 T, counted as positive along the crystal's net spin moment.", "By Löwdin's projections, Au's d orbitals hold 9.67 electrons. These counts move charge from anions to cations, so they compare only between sites with like neighbours, and to about 0.03 electron.", "The isomer shift is against a source in Pt, from the density at the nucleus by a straight line that is fitted to the measured shifts of 12 sites. It misses those by nearly a fifth of their range, so the shift isn't given as a value.", "The remaining notes are on the crystal's structure and ground state.", "DFT often gives a metal weak moments that the real one lacks, so this one's may not be real."]}, "run_times": {"this_property": ["r²SCAN single point with electric field gradients (6 atoms, 17×17×17 k-mesh, spin-polarised, 800 eV cutoff): 85 s on 16 vCPUs (AMD EPYC).", "r²SCAN single point with electric field gradients (6 atoms, 13×13×13 k-mesh, spin-polarised, 800 eV cutoff): 1.7 min on 4 vCPUs (AMD EPYC).", "r²SCAN single point (6 atoms, 10×10×10 k-mesh, spin-polarised): 99 s on 4 vCPUs (Intel Xeon).", "Together these used 36 vCPU-minutes."]}}